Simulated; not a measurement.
{"formula": "Cs2KCrH6", "space_group": "Fm-3m", "property": "band gap and magnetic moments under pressure", "method": {"name": "r²SCAN, from cells of slightly less and more volume with the shape and atoms relaxed, at 0 K", "program": "dft", "known_error": "In our tests of r²SCAN on nine mostly stiff crystals without moments, the gap's dE/d ln V was on average 1.0 eV from the measured one and its dE/dP 7 meV per GPa, though a soft crystal's error per GPa can be many times that, and those tests say nothing of a magnet's slopes."}, "notes": ["The remaining notes are on the crystal's structure and ground state.", "r²SCAN can choose the wrong magnetic order, or give one to a crystal that really has none."], "caution": "The crystal's structure or ground state is in some doubt; see the notes after the results.", "values": {"gap_slope_with_pressure_meV_per_GPa": 71.1, "gap_slope_with_log_volume_eV": -1.59, "least_direct_gap_slope_with_log_volume_eV": -1.71, "log_moment_slope_with_log_volume": 0.11, "hydrostatic_bulk_modulus_GPa": 22.4}, "structure": {"cell": {"a": 8.924}, "sites": [["Cs", "8c", 0.25, 0.25, 0.25], ["K", "4a", 0, 0, 0], ["Cr", "4b", 0.5, 0.5, 0.5], ["H", "24e", 0.3023, 0, 0]], "relaxed_in": "r²SCAN", "starting_structure": "a calculated one from the Alexandria database"}, "ground_state": {"method": "r²SCAN", "program": "dft", "energy_above_hull_meV_per_atom": 0, "band_gap_eV": 3.33, "magnetic_order": "antiferromagnetic"}, "notes_on_the_results": {"notes": ["With 2% less and more volume (steps of 0.02 in ln V), and the shape and atoms relaxed, in the same magnetic order, the pressure changes by +0.47 and −0.43 GPa, which is a bulk modulus of 22.4 GPa.", "The r²SCAN gap changes by +32 meV when squeezed and by −32 meV when stretched, so dE/d ln V is −1.59 eV and dE/dP is 71.1 meV per GPa.", "The least direct gap changes by +34 meV when squeezed and by −34 meV when stretched, so its dE/d ln V is −1.71 eV and its dE/dP is 76.3 meV per GPa.", "The integral of the spin density's size, which is 0.36 μB per atom, changes by −0.22% when squeezed and by +0.22% when stretched, so d ln m/d ln V is 0.11.", "The remaining notes are on the crystal's structure and ground state.", "Without a U, the gap in r²SCAN of a compound with moments on an open d shell can be several times too narrow."]}, "run_times": {"this_property": ["r²SCAN relaxation in a fixed cell, 5 runs (20 atoms, 108 k-points, spin-polarised): from 10 s (1 step) to 31 s (3 steps) on 16 vCPUs (Intel Xeon), summing to 87 s.", "r²SCAN single point with band energies, 3 runs (20 atoms, 108 k-points, bands at 21 k-points, spin-polarised): 6 to 13 s each on 16 vCPUs (Intel Xeon), summing to 29 s.", "Together these used 31 vCPU-minutes."]}}